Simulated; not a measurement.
{"formula": "AgAuF6", "space_group": "R-3", "property": "elastic stiffness", "method": {"name": "r²SCAN, from the stresses under strains of about 1% with the atoms relaxed, at 0 K", "program": "dft", "known_error": "In our tests of r²SCAN on semiconductors and insulators without moments, the bulk modulus was typically 6% from the measured one (167 crystals), and the shear modulus 4%, mostly too high (57)."}, "notes": ["The constants are the independent ones, in Voigt's notation, with x along a and y in the plane of a and b.", "The first three moduli are a polycrystal's, as Hill's means of Reuss's and Voigt's bounds, and they give the sound speeds and the Debye temperature. The hydrostatic bulk modulus is a single crystal's, in the limit of zero pressure. The minimum conductivity is Cahill's estimate of what vibrations alone would carry in the same solid fully disordered, at high temperature, and isn't the crystal's.", "An elastically stable crystal can still have unstable vibrations.", "The values leave out spin–orbit coupling.", "The remaining notes are on the crystal's structure and ground state.", "r²SCAN puts Cu's and Ag's filled d levels too high, so such a compound's gap is typically 1 to 2 eV too narrow, and can close."], "caution": "Some of these results are doubtful; see the notes after them.", "values": {"bulk_modulus_GPa": 8.4, "shear_modulus_GPa": 7.5, "young_modulus_GPa": 17.3, "poisson_ratio": 0.16, "elastically_stable": true, "elastic_constants_GPa": {"C11": 17.3, "C12": -3.3, "C13": 10.6, "C33": 26.7, "C44": 13.9, "C14": -8.0, "C15": -2.9}, "density_g_per_cm3": 5.16, "hydrostatic_bulk_modulus_GPa": 6.0, "bulk_modulus_bounds_GPa": [6.0, 10.8], "shear_modulus_bounds_GPa": [4.4, 10.5], "universal_anisotropy_index": 7.7, "bulk_over_shear_modulus": 1.12, "young_moduli_along_x_y_z_GPa": [7.2, 7.2, 10.6], "linear_compressibilities_along_x_y_z_per_TPa": [108, 108, -48.3], "longitudinal_sound_speed_km_per_s": 1.89, "transverse_sound_speed_km_per_s": 1.2, "mean_sound_speed_km_per_s": 1.32, "debye_temperature_K": 154, "minimum_lattice_thermal_conductivity_W_per_m_K": 0.36}, "structure": {"cell": {"a": 5.664, "c": 14.55}, "sites": [["Ag", "3a", 0, 0, 0], ["Au", "3b", 0, 0, 0.5], ["F", "18f", 0.023, 0.4284, 0.2445]], "relaxed_in": "r²SCAN", "starting_structure": "a calculated one from the Alexandria database"}, "ground_state": {"method": "r²SCAN", "program": "dft", "energy_above_hull_meV_per_atom": 0, "magnetic_order": "none"}, "notes_on_the_results": {"notes": ["The crystal is so anisotropic that its polycrystal's moduli are only a rough guide."]}, "run_times": {"this_property": ["r²SCAN relaxation in a fixed cell for the elastic constants, 5 runs (8 atoms, 432 k-points): from 7 s (1 step) to 38 s (5 steps) on 16 vCPUs (AMD EPYC), summing to 2.3 min.", "r²SCAN single point for the elastic constants (8 atoms, 432 k-points): 14 s on 4 vCPUs (AMD EPYC).", "Together these used 37 vCPU-minutes."]}}